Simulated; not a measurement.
{"formula": "C21H14FIO2S", "space_group": "P-1", "property": "relaxed structure and formation energy", "method": {"name": "r²SCAN+rVV10", "program": "dft", "known_error": "On molecular and organic crystals with hydrogen in our tests, none with a Hubbard U, it put 14 formation energies 0.1 eV per atom below their measured enthalpies, and made volumes 5% too small, on average. Its competing phases and elements may have used any of our builds. Put on one zero, their energies agreed within 0.13 meV per atom in nine of ten, but about one magnetic run in fifty ended in another state."}, "notes": ["The values with spin–orbit coupling rest on a further run, with no atom moved. All the others leave it out.", "The hull is built from a list of measured and predicted phases of these elements, in the same method. Most of those were relaxed by a learned potential and then loosely by DFT, which in a few left the potential's cell as it was.", "The formation energy leaves out zero-point energy, which matters with so much hydrogen.", "The cohesive energy is relative to free atoms, and not to free molecules.", "An organic compound can lie far above the hull and still keep, since its bonds change only over high barriers.", "The groups are judged by their atoms' distances, and leave out bonds to metals.", "A label such as C1 counts that element's sites, in the structure's order.", "The formation energy is relative to graphite, H₂ molecules, O₂ molecules, orthorhombic S₈, solid I₂ and F₂ molecules.", "Our list of phases has no other structure of this formula, so none was compared.", "In a crystal of molecules, the gap in r²SCAN+rVV10 was typically 35 to 45% narrower than by G₀W₀ in our tests."], "values": {"formation_energy_eV_per_atom": -0.079, "energy_above_hull_meV_per_atom": 245, "cohesive_energy_eV_per_atom": 5.22, "band_gap_eV": 2.6, "gap_is_direct": true, "least_direct_gap_eV": 2.6, "density_g_per_cm3": 1.85, "volume_Å3_per_atom": 10.69, "magnetic_order": "none", "formation_energy_with_spin_orbit_eV_per_atom": -0.079, "band_gap_with_spin_orbit_eV": 2.59, "least_direct_gap_with_spin_orbit_eV": 2.59, "covalent_groups_of_non_metals_per_formula_unit": {"C21H14FIO2S": 1}, "dimensions_of_bonding": 0, "is_polar": false, "nearest_neighbours_Å": {"C–H": 1.08, "C–F": 1.35, "C–O": 1.36, "C–C": 1.38, "O–S": 1.5, "C–I": 2.1}, "neighbours": {"C1, C2, C3, C5, C6, C7, C8, C10, C12, C19 and C20": "1 H at 1.08 to 1.09 Å and 2 C at 1.38 to 1.40 Å (C–C–C 116 to 121°)", "C4": "1 F at 1.35 Å and 2 C at 1.38 Å", "C9 and C17": "2 C at 1.38 to 1.44 Å (107 to 121° apart) and 1 S at 1.77 to 1.80 Å", "C11, C16 and C18": "3 C at 1.38 to 1.49 Å", "C13 and C15": "1 O at 1.36 to 1.37 Å and 2 C at 1.38 to 1.45 Å", "C14": "3 H at 1.09 Å and 1 C at 1.49 Å", "C21": "2 C at 1.39 and 1.40 Å (124° apart) and 1 I at 2.10 Å", "H1, H2, H3, H4, H5, H6, H7, H8, H9, H10, H11, H12, H13 and H14": "1 C at 1.08 to 1.09 Å", "O1": "2 C at 1.36 and 1.37 Å (108° apart)", "O2": "1 S at 1.50 Å", "S": "1 O at 1.50 Å and 2 C at 1.77 and 1.80 Å", "I": "1 C at 2.10 Å", "F": "1 C at 1.35 Å"}, "lowest_mixture_of_other_formulas": [{"formula": "C", "share_of_atoms": 0.471}, {"formula": "CH4", "space_group": "I-43m", "share_of_atoms": 0.271, "formation_energy_eV_per_atom": -0.258, "structure_is_from": "the Materials Project"}, {"formula": "(H3O)F", "space_group": "Pnma", "share_of_atoms": 0.125, "formation_energy_eV_per_atom": -1.363, "structure_is_from": "the Materials Project"}, {"formula": "(H3O)I·2H2O", "space_group": "Cc", "share_of_atoms": 0.092, "formation_energy_eV_per_atom": -0.923, "structure_is_by_analogy": true}, {"formula": "S", "share_of_atoms": 0.025}, {"formula": "I2", "share_of_atoms": 0.017}], "energy_above_that_mixture_meV_per_atom": 245}, "structure": {"cell": {"a": 7.979, "b": 10.632, "c": 11.104, "alpha": 73, "beta": 72.7, "gamma": 79.58}, "sites": [["C", "2i", 0.0446, 0.0914, 0.0934], ["C", "2i", 0.0628, 0.9551, 0.346], ["C", "2i", 0.0779, 0.6539, 0.7275], ["C", "2i", 0.0814, 0.5687, 0.6533], ["C", "2i", 0.0937, 0.0311, 0.69], ["C", "2i", 0.1028, 0.9639, 0.8164], ["C", "2i", 0.1415, 0.6045, 0.8371], ["C", "2i", 0.1446, 0.4364, 0.6854], ["C", "2i", 0.1989, 0.0793, 0.1315], ["C", "2i", 0.2103, 0.0102, 0.2564], ["C", "2i", 0.2065, 0.471, 0.8737], ["C", "2i", 0.2061, 0.3877, 0.7964], ["C", "2i", 0.272, 0.4259, 0.9892], ["C", "2i", 0.2765, 0.6779, 0.2287], ["C", "2i", 0.3228, 0.4659, 0.1588], ["C", "2i", 0.331, 0.533, 0.2461], ["C", "2i", 0.3418, 0.3074, 0.0566], ["C", "2i", 0.3755, 0.3312, 0.168], ["C", "2i", 0.3943, 0.4552, 0.3517], ["C", "2i", 0.4415, 0.2552, 0.2733], ["C", "2i", 0.4465, 0.3205, 0.3633], ["H", "2i", 0.0272, 0.7568, 0.6993], ["H", "2i", 0.0389, 0.1429, 0.9945], ["H", "2i", 0.0702, 0.9007, 0.4439], ["H", "2i", 0.1422, 0.6705, 0.8947], ["H", "2i", 0.1657, 0.6965, 0.3092], ["H", "2i", 0.1452, 0.3734, 0.6243], ["H", "2i", 0.2087, 0.0738, 0.6197], ["H", "2i", 0.2237, 0.9545, 0.8456], ["H", "2i", 0.2565, 0.2844, 0.8211], ["H", "2i", 0.2394, 0.723, 0.1374], ["H", "2i", 0.3345, 1, 0.2809], ["H", "2i", 0.3844, 0.7284, 0.2285], ["H", "2i", 0.4035, 0.5014, 0.4242], ["H", "2i", 0.4884, 0.1519, 0.2827], ["O", "2i", 0.2608, 0.5224, 0.0513], ["O", "2i", 0.4543, 0.9127, 0.9334], ["S", "2i", 0.389, 0.1532, 0.0162], ["I", "2i", 0.4585, 0.7888, 0.4747], ["F", "2i", 0.0216, 0.617, 0.5455]], "relaxed_in": "r²SCAN+rVV10", "before_relaxation": {"source": "a measured one from the Crystallography Open Database", "space_group": "P-1", "cell": {"a": 8.106, "b": 10.777, "c": 11.264, "alpha": 71.81, "beta": 74.5, "gamma": 79.04}, "sites": [["C", "2i", 0.0442, 0.102, 0.0834], ["C", "2i", 0.0561, 0.9578, 0.3336], ["C", "2i", 0.0757, 0.6538, 0.7202], ["C", "2i", 0.0866, 0.5714, 0.6459], ["C", "2i", 0.0947, 0.0223, 0.7089], ["C", "2i", 0.101, 0.9513, 0.833], ["C", "2i", 0.1363, 0.6028, 0.8311], ["C", "2i", 0.1542, 0.442, 0.6769], ["C", "2i", 0.1935, 0.0835, 0.1272], ["C", "2i", 0.2012, 0.0107, 0.2511], ["C", "2i", 0.2072, 0.4714, 0.8676], ["C", "2i", 0.2151, 0.3919, 0.7888], ["C", "2i", 0.2708, 0.4246, 0.9852], ["C", "2i", 0.2725, 0.674, 0.2182], ["C", "2i", 0.3216, 0.4634, 0.153], ["C", "2i", 0.3304, 0.5295, 0.2385], ["C", "2i", 0.3377, 0.3067, 0.0555], ["C", "2i", 0.3726, 0.3298, 0.166], ["C", "2i", 0.3945, 0.4516, 0.3438], ["C", "2i", 0.438, 0.2531, 0.2719], ["C", "2i", 0.4455, 0.3174, 0.3593], ["H", "2i", 0.0279, 0.7431, 0.6958], ["H", "2i", 0.0411, 0.1505, 0.9975], ["H", "2i", 0.0598, 0.9079, 0.4191], ["H", "2i", 0.1298, 0.658, 0.8839], ["H", "2i", 0.1536, 0.6868, 0.2665], ["H", "2i", 0.1595, 0.388, 0.6233], ["H", "2i", 0.1947, 0.0579, 0.6519], ["H", "2i", 0.2048, 0.9389, 0.8615], ["H", "2i", 0.2626, 0.3024, 0.812], ["H", "2i", 0.2783, 0.7163, 0.1267], ["H", "2i", 0.3053, 0.9972, 0.2794], ["H", "2i", 0.3479, 0.7132, 0.248], ["H", "2i", 0.4038, 0.4903, 0.4065], ["H", "2i", 0.4754, 0.1619, 0.2836], ["O", "2i", 0.2601, 0.5213, 0.0442], ["O", "2i", 0.468, 0.9171, 0.9232], ["S", "2i", 0.3816, 0.1527, 0.0201], ["I", "2i", 0.4617, 0.7922, 0.4771], ["F", "2i", 0.0279, 0.6219, 0.536]]}}, "measured": ["Measured at 173 K: a = 8.106 Å, b = 10.777 Å, c = 11.264 Å, α = 71.81°, β = 74.50° and γ = 79.04° (Choi et al., Acta Crystallographica E, 2013; COD 2237933). The relaxed volume is 4.4% smaller. In the measured cell, the relaxed fractional coordinates put every atom but H within 0.21 Å of its measured place, and every H within 0.56 Å. A measured place of H is often rough, above all where it was found with X-rays, which hardly see H and put it too near the atom that it is bonded to."], "notes_on_the_results": {"notes": ["DFT reaches this structure both by itself and after a learned potential has taken the relaxation's first steps. No distortion of lower symmetry was looked for, except any that an order of spins or orbitals brings, so the crystal may be unstable against one.", "The strongest bonds, judged by their lengths, form separate C₂₁H₁₄O₂SIF groups, and the shortest contact between those is H–O at 2.25 Å. Between atoms other than H it is O–S at 2.88 Å.", "No moments survive from a start with parallel spins.", "The band gap is direct, at the zone-boundary point k = (0, 0.5, 0). Here k is in the reciprocal axes of the conventional cell."]}, "run_times": {"relaxation_and_ground_state": ["The learned potential PET-MAD, first guess at the structure, which DFT may not use (80 atoms): 70 s on 4 vCPUs (AMD EPYC).", "r²SCAN+rVV10 single point, 3 runs (80 atoms): from 5 s (8 k-points) to 20 s (12 k-points, spin-polarised) on 16 vCPUs, summing to 43 s.", "r²SCAN+rVV10 relaxation, 5 runs (80 atoms): from 11 s (12 k-points, 2 steps) to 98 s (12 k-points, 17 steps) on 16 vCPUs, summing to 3.5 min.", "r²SCAN+rVV10 single point with band energies, 2 runs (80 atoms, 12 k-points): 19 s (bands at 24 k-points) and 51 s (bands at 83 k-points) on 16 vCPUs (Intel Xeon).", "r²SCAN+rVV10+SOC single point with band energies (80 atoms, 8 k-points, bands at 12 k-points): 36 s on 16 vCPUs (Intel Xeon).", "Together these used 1.7 vCPU-hours."]}}